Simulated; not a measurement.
{"reaction": "LaCp2I → LaCp2 + I", "what": "Loss of I from bis(cyclopentadienyl)iodolanthanum as a radical, in the gas", "ligands": {"Cp": "cyclopentadienyl"}, "about": "Each species is calculated as one uncharged molecule in vacuum, in its lowest form found, whatever its form in a real solid, liquid or vapour. Molecules are chosen to fill series, and some have never been made.", "series": ["Loss of I from MCp2I as a radical, in the gas", "Loss of X from LaCp2X as a radical, in the gas", "Loss of I from LaIZ2 as a radical, in the gas"], "method": {"program": "The DFT code, in Gaussian basis sets, with all electrons and scalar relativity (X2C).", "structures": "Shapes, conformers and spins were searched with the learned potential OrbMol-v2. The lowest few of each spin were then relaxed in PBE0-D3(BJ), which also gave the harmonic vibrations. That used x2c-TZVPPall on C and H, and the energies' basis on other atoms.", "energies": "Single points on those structures, each with a search for lower electronic states, in x2c-TZVPPall (quadruple zeta from K on) with added diffuse functions, and with no counterpoise correction. Open shells are unrestricted, and so is a singlet where that lowers it. Each species has the spin that is lowest in ωB97M-V, which is the main method. ωB97M(2) is a double hybrid. Its second-order term can fail badly for a partly filled d shell, above all in the first row.", "CCSD(T)": "On restricted Hartree–Fock orbitals, in x2c-TZVPPall, plus MP2's change on going to x2c-QZVPPall with added diffuse functions. Hf to Hg instead have cc-pwCVTZ-PP and cc-pwCVQZ-PP, with core potentials. The valence is correlated, with any shells just under it, and the rest is frozen. It isn't extrapolated to a complete basis.", "thermal_terms": "An ideal gas at 1 bar, of rigid rotors with PBE0-D3(BJ)'s unscaled harmonic vibrations. The entropy of modes under about 100 cm⁻¹ is damped by Grimme's formula. Only one conformer counts, so entropies and free energies of floppy molecules are rough. All the methods share these terms, and the spin–orbit shift.", "charges_and_bond_orders": "Intrinsic charges and spin populations come from the DFT code's own form of intrinsic atomic orbitals, and bond orders are Wiberg–Mayer indices in similar orbitals.", "spin_orbit_coupling": "Its shift is that of self-consistent two-component PBE0, in a triple-zeta basis with spin–orbit core potentials on heavy atoms. A light degenerate radical has its first-order lowering instead, and a free F, Cl or Br atom has its hydride's shift plus that lowering (an atom's from the DFT code's built-in PBE atom)."}, "check_against_measurements": "This reaction counts as unchecked, as the check had too few cases like it. On 30 measured transition metals' bond enthalpies (nearly all to F, Cl or methyl, and none of them to Zr or Hf), ωB97M-V is off by a mean of 18 kJ/mol (4.8%), and passes the marks that were set beforehand.", "check_of_the_search": "Of 139 random reactions that were searched again, with 2.5 times the effort and other random starts, 0 of 263 species and 2 of 32 saddles came out over 4 kJ/mol lower. The largest fall in a barrier was 41 kJ/mol (13%). The reaction enthalpies moved by a mean of 0.1 kJ/mol (0.04%). That leaves out 1 whose repeat hadn't ended.", "doubts": ["Some of these results are doubtful; see the notes after them."], "products_less_reactants": {"enthalpy_at_298_K_kJ_per_mol": {"ωB97M-V": 393.9, "PBE0-D3(BJ)": 387.1, "r²SCAN-D4": 383.6, "ωB97M(2)": 396.3, "CCSD(T)": 402.0}, "its_parts_kJ_per_mol": {"ωB97M-V electronic energy": 428.8, "spin–orbit shift": -31.9, "PBE0-D3(BJ) zero-point energy": -3.0, "heating to 298 K": 0.0}, "ωB97M-V_Gibbs_energy_at_1_bar_kJ_per_mol": {"298 K": 355, "500 K": 326, "700 K": 297}, "D3(BJ)_dispersion's_part_of_PBE0's_value_kJ_per_mol": 10.7}, "the_broken_bond_in_PBE0-D3(BJ)": {"ligand": "I", "distances_Å": {"La–I": 3.041}, "bond_order": 0.91, "relaxed_force_constant_N_per_m": 95, "ligand's_intrinsic_charge_e": -0.44, "ligand's_Bader_charge_e": -0.73, "electronic_energy_to_part_the_unrelaxed_fragments_kJ_per_mol": 423, "their_relaxation_afterwards_kJ_per_mol": {"the rest": -2, "the ligand": 0}}, "ceilings_on_the_rate": {"method": "A rough ceiling, as no path was searched: the equilibrium constant, times the rate at which the two products would rejoin if every collision of hard spheres 5 Å across did so, and at most kT/h. A barrier to rejoining, a change of spin or the need to line up makes the real rate lower, perhaps by powers of ten. It's the forward rate alone, in the high-pressure limit, so a small molecule at a reactor's pressure can be far slower, and a surface far faster. The rates aren't checked against measurements, and an error of 10 kJ/mol changes one 8-fold at 300 °C. The methods share their entropies, whose error can be tenfold too, and isn't in the spread.", "200 °C": {"log10_of_the_rate_per_s": {"ωB97M-V": -26.8, "PBE0-D3(BJ)": -26.1, "r²SCAN-D4": -25.7, "ωB97M(2)": -27.1, "CCSD(T)": -27.7}, "spread_across_methods_in_powers_of_ten": 2.0, "in_ωB97M-V": {"set_by": "the products' parting", "ΔH_kJ_per_mol": 394, "log10_of_the_prefactor_of_exp(−ΔH/RT)_per_s": 16.6}}, "300 °C": {"log10_of_the_rate_per_s": {"ωB97M-V": -19.2, "PBE0-D3(BJ)": -18.6, "r²SCAN-D4": -18.2, "ωB97M(2)": -19.4, "CCSD(T)": -19.9}, "spread_across_methods_in_powers_of_ten": 1.7, "in_ωB97M-V": {"set_by": "the products' parting", "ΔH_kJ_per_mol": 393, "log10_of_the_prefactor_of_exp(−ΔH/RT)_per_s": 16.7}}, "400 °C": {"log10_of_the_rate_per_s": {"ωB97M-V": -13.8, "PBE0-D3(BJ)": -13.3, "r²SCAN-D4": -13.0, "ωB97M(2)": -14.0, "CCSD(T)": -14.4}, "spread_across_methods_in_powers_of_ten": 1.4, "in_ωB97M-V": {"set_by": "the products' parting", "ΔH_kJ_per_mol": 393, "log10_of_the_prefactor_of_exp(−ΔH/RT)_per_s": 16.7}}}, "species": [{"species": "LaCp2I", "name": "bis(cyclopentadienyl)iodolanthanum", "formula": "C10H10ILa", "spin": "singlet", "starts_relaxed": {"by the learned potential": 32, "by DFT, until clearly higher": 1}, "in_PBE0-D3(BJ)": {"bonds_to_the_centre": [{"ligand": "Cp", "count": 2, "binds": "by 5 of its 5 possible donor atoms", "distances_Å": {"La–C": [2.77, 2.776, 2.776, 2.779, 2.787]}, "sum_of_those_bonds'_orders": 1.15, "ligand's_intrinsic_charge_e": -0.33}, {"ligand": "I", "count": 1, "distances_Å": {"La–I": 3.041}, "bond_order": 0.91, "relaxed_force_constant_N_per_m": 95, "ligand's_intrinsic_charge_e": -0.44}], "angles_degrees": {"Cp–La–Cp": [128], "Cp–La–I": [116]}, "centre's_charge_e": {"intrinsic": 1.09, "Bader": 1.89}, "dipole_moment_D": 4.28, "highest_filled_level_eV": -6.57, "orbital_gap_eV": 4.74, "zero_point_energy_kJ_per_mol": 439.6, "entropy_at_298_K_J_per_mol_K": 490, "strongest_harmonic_infrared_bands_[cm⁻¹,km/mol]": [[151, 22], [274, 61], [795, 343], [800, 88], [1039, 64]], "atoms_Å": "La 0.000 0.000 0.000; C -0.440 -1.723 -2.136; C 0.796 -1.098 -2.415; C 0.542 0.255 -2.710; C -0.847 0.469 -2.601; C -1.455 -0.756 -2.253; H -0.587 -2.765 -1.888; H 1.763 -1.581 -2.435; H 1.280 0.995 -2.984; H -1.362 1.401 -2.788; H -2.510 -0.923 -2.093; C 1.172 2.007 1.524; C 1.844 2.048 0.282; C 2.626 0.882 0.172; C 2.429 0.117 1.340; C 1.535 0.816 2.179; H 0.504 2.762 1.913; H 1.794 2.849 -0.443; H 3.271 0.626 -0.656; H 2.905 -0.827 1.568; H 1.180 0.490 3.145; I -2.272 -0.851 1.832"}}, {"species": "LaCp2", "name": "bis(cyclopentadienyl)lanthanum", "formula": "C10H10La", "spin": "doublet", "⟨S²⟩_in_ωB97M-V": 0.751, "starts_relaxed": {"by the learned potential": 32, "by DFT, until clearly higher": 2}, "in_PBE0-D3(BJ)": {"bonds_to_the_centre": [{"ligand": "Cp", "count": 1, "binds": "by 5 of its 5 possible donor atoms", "distances_Å": {"La–C": [2.745, 2.759, 2.76, 2.773, 2.783]}, "sum_of_those_bonds'_orders": 1.26, "ligand's_intrinsic_charge_e": -0.35}, {"ligand": "Cp", "count": 1, "binds": "by 5 of its 5 possible donor atoms", "distances_Å": {"La–C": [2.728, 2.752, 2.758, 2.793, 2.802]}, "sum_of_those_bonds'_orders": 1.25, "ligand's_intrinsic_charge_e": -0.35}], "angles_degrees": {"Cp–La–Cp": [129]}, "centre's_charge_e": {"intrinsic": 0.71, "Bader": 1.33}, "centre's_intrinsic_spin_population": 0.95, "dipole_moment_D": 2.79, "highest_filled_level_eV": -3.16, "orbital_gap_eV": 1.9, "zero_point_energy_kJ_per_mol": 436.6, "entropy_at_298_K_J_per_mol_K": 441, "strongest_harmonic_infrared_bands_[cm⁻¹,km/mol]": [[261, 32], [764, 126], [778, 149], [796, 33], [1033, 91]], "atoms_Å": "La 0.000 0.000 0.000; C 1.328 -2.401 0.289; C 1.629 -1.962 -1.016; C 0.455 -2.049 -1.793; C -0.576 -2.543 -0.972; C -0.040 -2.754 0.316; H 2.026 -2.481 1.109; H 2.596 -1.629 -1.365; H 0.362 -1.790 -2.837; H -1.592 -2.738 -1.283; H -0.574 -3.156 1.167; C 0.038 2.046 -1.839; C -0.129 2.722 -0.611; C 1.061 2.590 0.130; C 1.968 1.827 -0.629; C 1.338 1.495 -1.848; H -0.683 1.994 -2.641; H -1.011 3.268 -0.305; H 1.253 3.006 1.110; H 2.974 1.563 -0.339; H 1.782 0.935 -2.658"}}, {"species": "I", "name": "iodine atom", "formula": "I", "smiles": "[I]", "spin": "doublet", "⟨S²⟩_in_ωB97M-V": 0.753}], "notes_on_the_results": {"doubts": ["CCSD(T) is unsure for LaCp2, whose T1 diagnostic is 0.070."]}, "run_times": ["search over shapes, conformers and spins, with the learned potential OrbMol-v2, 2 runs (21 to 22 atoms): 97 to 142 s each on 4 vCPUs (AMD EPYC).", "PBE0-D3(BJ) relaxations and vibrations, in the DFT code, 2 runs (21 to 22 atoms): 525 to 682 s each on 16 vCPUs (AMD EPYC).", "single points in four functionals, with PBE0's charges and bond orders, in the DFT code, 2 runs (21 to 22 atoms): 281 to 377 s each on 16 vCPUs (AMD EPYC).", "PBE0-D3(BJ) relaxations and vibrations, in the DFT code (1 atoms): 6 s on 4 vCPUs (AMD EPYC).", "single points in four functionals, with PBE0's charges and bond orders, in the DFT code (1 atoms): 7 s on 4 vCPUs (AMD EPYC).", "PBE0 single points without and with spin–orbit coupling, in the DFT code, 2 runs (21 to 22 atoms): 36 to 123 s each on 8 vCPUs (AMD EPYC, Intel Xeon).", "CCSD(T) in a triple-zeta basis, and MP2 in a quadruple-zeta one, in the DFT code (22 atoms): 49 s on one H200.", "CCSD(T) in a triple-zeta basis, and MP2 in a quadruple-zeta one, in the DFT code (21 atoms): 235 s on one H100.", "PBE0 single points without and with spin–orbit coupling, in the DFT code (1 atoms): 4 s on 4 vCPUs (AMD EPYC).", "CCSD(T) in a triple-zeta basis, and MP2 in a quadruple-zeta one, in the DFT code (1 atoms): 5 s on 4 vCPUs (AMD EPYC).", "PBE0-D3(BJ) single points of the two unrelaxed fragments, in the DFT code (21 atoms): 69 s on 8 vCPUs (Intel Xeon)."]}